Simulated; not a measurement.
{"formula": "GaP3O9", "space_group": "Cc", "property": "lattice thermal conductivity", "of": {"temperature_K": 300}, "method": {"name": "harmonic phonons by finite displacements in r²SCAN", "program": "Our DFT code for the forces and phonopy 4.13 for the interpolation, with our own scripts for the force constants and sums", "known_error": "In our tests of r²SCAN, 11 of 136 crystals with a measured structure had an imaginary mode, and in 7 crystals whose lowest mode was at 20i to 73i cm⁻¹, VASP's lay within 9 cm⁻¹ of it."}, "notes": ["Wavevectors q are in the reciprocal axes of the conventional cell.", "The remaining notes are on the crystal's structure and ground state.", "A crystal with this formula and space group has been made, but this one began from another, predicted structure, and needn't have the same arrangement of atoms.", "The gap in r²SCAN is typically 20 to 30% too narrow, by our tests."], "caution": "Some of these results are doubtful; see the notes after them.", "values": {"conductivity_W_per_m_K": null}, "structure": {"cell": {"a": 13.005, "b": 6.403, "c": 9.331, "beta": 126.53}, "sites": [["Ga", "4a", 0, 0.239, 0], ["P", "4a", 0.1354, 0.1022, 0.8214], ["P", "4a", 0.2432, 0.4513, 0.7362], ["P", "4a", 0.3628, 0.0859, 0.676], ["O", "4a", 0.026, 0.1154, 0.8327], ["O", "4a", 0.1186, 0.0378, 0.1819], ["O", "4a", 0.1524, 0.4046, 0.0892], ["O", "4a", 0.1656, 0.3294, 0.7906], ["O", "4a", 0.2653, 0.0525, 0.0084], ["O", "4a", 0.2783, 0.2832, 0.6465], ["O", "4a", 0.3589, 0.4596, 0.4028], ["O", "4a", 0.3988, 0.0277, 0.3392], ["O", "4a", 0.4684, 0.1514, 0.6659]], "relaxed_in": "r²SCAN", "starting_structure": "a calculated one from the Alexandria database"}, "ground_state": {"method": "r²SCAN", "program": "our DFT code", "energy_above_hull_meV_per_atom": 8, "magnetic_order": "none"}, "notes_on_the_results": {"notes": ["No conductivity was calculated, since the Boltzmann equation needs every phonon to be real.", "There are imaginary modes at 2 of the 7 wavevectors that were calculated. The lowest calculated mode is 19i cm⁻¹ at q = (1, 1/5, 0). It has 79% of its kinetic energy on O and 18% on P. O moves furthest. So the crystal would probably distort at 0 K, unless zero-point motion prevents it. Heat can make such a structure stable, which harmonic phonons can't show.", "The remaining notes are on the crystal's structure and ground state.", "The crystal lies 8 meV per atom above another structure of this formula, one from the Materials Project in space group Cc too but with its atoms arranged differently."]}, "run_times": {"this_property": ["Our DFT code, r²SCAN single point, 80 runs (26 atoms): from 22 s (32 k-points) to 46 s (45 k-points) on 4 vCPUs (Intel Xeon), summing to 38 min.", "Our DFT code, r²SCAN single point, 312 runs: from 7 s (52 atoms, 16 k-points) to 3.2 min (130 atoms, 9 k-points) on 16 vCPUs, summing to 1.8 h.", "Our DFT code, r²SCAN DFPT permittivity and Born charges with their ground state (26 atoms, 36 k-points, further k-points of its own for the field's response): 17 s on 16 vCPUs (Intel Xeon).", "phonopy, phonon spectrum and thermal properties from given force constants (26 atoms): 12 s on 4 vCPUs (AMD EPYC).", "phonopy, phonon density of states from given force constants (26 atoms): 7 s on 4 vCPUs (AMD EPYC).", "Together these used 32 vCPU-hours."]}}